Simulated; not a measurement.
{"formula": "Sc11Nb3O24", "space_group": "P1", "property": "point defect", "of": {"defect": "O vacancy", "site": ["O", "1a", 0.3054, 0.7625, 0.1238]}, "method": {"name": "r²SCAN supercell at one k-point, searched from several starting structures in PBEsol, corrected for its size, and set against HSE06's band edges", "program": "VASP 6.6.1, with our DFT code for the band edges and the permittivity, our DFT code for the search for higher spins, and pydefect 0.10.1 for the correction", "known_error": "Seven anion vacancies' levels were 0.6 eV from measured ones on average; formation energies were 0.5 eV off for Schottky and Frenkel pairs, nearly all in halides, and a like calculation of neutral oxygen vacancies was 0.8 eV off."}, "notes": ["In such a compound of Nb, HSE06's gap may be too wide as well as too narrow, and the levels' depths err with it. The edges' error also passes into the formation energies of charged states, and of those with a shallow or localised carrier.", "The remaining notes are on the crystal's structure and ground state.", "In a wide-gap oxide of Ti, V, Nb, Ta, Mo or W, the gap in r²SCAN is typically 0 to 15% below the measured edge of absorption, by our tests."], "caution": "Some of these results are doubtful; see the notes after them.", "values": {"host_band_gap_eV": 4.52, "stable_charges": [2, 1, 0], "further_charges_may_be_stable": true, "transition_levels": [{"charges": "+2/+1", "above_valence_band_eV": 3.51, "below_conduction_band_eV": 1.01}, {"charges": "+1/0", "above_valence_band_eV": 4.03, "below_conduction_band_eV": 0.5}], "formation_energy_with_fermi_level_at_valence_band_top_eV": {"+2": -5.45, "+1": -1.94, "0": 2.09}, "formation_energy_with_fermi_level_in_mid_gap_eV": -0.92, "growth_for_these_energies": {"favours_the_defect": "most", "chemical_potentials_from_elements_at_0_K_eV": {"O": -3.91}, "in_equilibrium_with": ["the phases into which the crystal would decompose, in its place", "solid Sc₂O₃ from the Materials Project", "solid ScNbO₄ from the Materials Project", "solid ScNb₃O₆ from our own calculations"]}, "opposite_growth": {"chemical_potentials_from_elements_at_0_K_eV": {"O": -1.1}, "in_equilibrium_with": ["the phases into which the crystal would decompose, in its place", "O₂ gas at 1000 K and 1 bar"], "adds_to_formation_energy_eV": 2.81}, "unpaired_electrons": {"+2": 0, "+1": 1, "0": null}, "capture_of_a_carrier": {"charge_before": 1, "captures": "hole", "zero_phonon_line_eV": 3.51, "relaxation_energy_eV": null, "mean_phonon_energy_meV": null, "huang_rhys_factor": null, "classical_barrier_to_nonradiative_capture_eV": null, "emission_peak_if_radiative_eV": null, "emission_width_at_300_K_eV": null}}, "structure": {"cell": {"a": 6.071, "b": 6.115, "c": 23.563, "alpha": 92.93, "beta": 92.93, "gamma": 99.26}, "sites": [["Sc", "1a", 0, 0, 0], ["Sc", "1a", 0.0055, 0.8263, 0.1546], ["Sc", "1a", 0.0232, 0.6618, 0.3032], ["Sc", "1a", 0.0427, 0.3941, 0.5692], ["Sc", "1a", 0.0479, 0.1536, 0.8674], ["Sc", "1a", 0.2276, 0.7498, 0.687], ["Sc", "1a", 0.234, 0.5146, 0.9823], ["Sc", "1a", 0.2733, 0.8998, 0.5533], ["Sc", "1a", 0.2733, 0.4138, 0.1175], ["Sc", "1a", 0.3013, 0.6387, 0.8267], ["Sc", "1a", 0.477, 0.0064, 0.9364], ["Sc", "1a", 0.4869, 0.7766, 0.2312], ["Sc", "1a", 0.5118, 0.5088, 0.4986], ["Sc", "1a", 0.5145, 0.1569, 0.8043], ["Sc", "1a", 0.5517, 0.6571, 0.3664], ["Sc", "1a", 0.7315, 0.2608, 0.1857], ["Sc", "1a", 0.7381, 0.0229, 0.4815], ["Sc", "1a", 0.7719, 0.4114, 0.0548], ["Sc", "1a", 0.8048, 0.1451, 0.326], ["Sc", "1a", 0.8108, 0.91, 0.6149], ["Sc", "1a", 0.9805, 0.5099, 0.4354], ["Sc", "1a", 0.9827, 0.2716, 0.7312], ["Nb", "1a", 0.2561, 0.2452, 0.2491], ["Nb", "1a", 0.2724, 0.0849, 0.404], ["Nb", "1a", 0.5113, 0.3189, 0.6517], ["Nb", "1a", 0.5437, 0.8928, 0.0755], ["Nb", "1a", 0.7535, 0.7491, 0.7492], ["Nb", "1a", 0.7675, 0.5817, 0.9041], ["O", "1a", 0.0245, 0.6197, 0.7584], ["O", "1a", 0.0499, 0.5076, 0.8791], ["O", "1a", 0.0536, 0.7042, 0.608], ["O", "1a", 0.0845, 0.3039, 0.0453], ["O", "1a", 0.1282, 0.1694, 0.172], ["O", "1a", 0.1532, 0.1177, 0.3217], ["O", "1a", 0.1628, 0.7614, 0.3865], ["O", "1a", 0.1593, 0.8335, 0.2342], ["O", "1a", 0.1938, 0.6028, 0.5061], ["O", "1a", 0.2252, 0.2024, 0.946], ["O", "1a", 0.2327, 0.407, 0.6796], ["O", "1a", 0.2357, 0.3003, 0.7982], ["O", "1a", 0.2945, 0.865, 0.0103], ["O", "1a", 0.2966, 0.9541, 0.8564], ["O", "1a", 0.3054, 0.7625, 0.1238], ["O", "1a", 0.3386, 0.536, 0.2941], ["O", "1a", 0.3734, 0.4078, 0.4135], ["O", "1a", 0.388, 0.0683, 0.4811], ["O", "1a", 0.4028, 0.0089, 0.6422], ["O", "1a", 0.4027, 0.3687, 0.5769], ["O", "1a", 0.4438, 0.8414, 0.7572], ["O", "1a", 0.4663, 0.6496, 0.9218], ["O", "1a", 0.4731, 0.4564, 0.1962], ["O", "1a", 0.4883, 0.555, 0.0481], ["O", "1a", 0.5304, 0.1952, 0.1043], ["O", "1a", 0.5327, 0.1291, 0.2585], ["O", "1a", 0.5559, 0.0115, 0.3788], ["O", "1a", 0.5919, 0.8156, 0.5481], ["O", "1a", 0.6299, 0.6677, 0.6707], ["O", "1a", 0.6456, 0.3273, 0.7331], ["O", "1a", 0.6525, 0.6142, 0.822], ["O", "1a", 0.6539, 0.2591, 0.8876], ["O", "1a", 0.6823, 0.0989, 0.0081], ["O", "1a", 0.6976, 0.9175, 0.1693], ["O", "1a", 0.7291, 0.71, 0.446], ["O", "1a", 0.7413, 0.8057, 0.296], ["O", "1a", 0.791, 0.3635, 0.505], ["O", "1a", 0.8019, 0.4606, 0.3561], ["O", "1a", 0.8102, 0.2613, 0.632], ["O", "1a", 0.8316, 0.0376, 0.7946], ["O", "1a", 0.852, 0.8461, 0.0719], ["O", "1a", 0.8632, 0.9067, 0.9145], ["O", "1a", 0.8897, 0.568, 0.9808], ["O", "1a", 0.9134, 0.488, 0.1365], ["O", "1a", 0.9455, 0.3479, 0.2563], ["O", "1a", 0.9725, 0.1528, 0.421], ["O", "1a", 0.9734, 0.9499, 0.6994], ["O", "1a", 0.998, 0.0534, 0.5482]], "relaxed_in": "r²SCAN", "starting_structure": "a calculated one from the Materials Project"}, "ground_state": {"method": "r²SCAN", "program": "our DFT code", "energy_above_hull_meV_per_atom": 12, "magnetic_order": "none"}, "notes_on_the_results": {"notes": ["Charges from +2 to 0 were calculated, in a supercell of 228 atoms whose images lie 9.3 Å apart. There, at one mean-value k-point, away from Γ, VASP relaxed eight defect structures with PBEsol, and then, with r²SCAN, the best at each charge that the defect held. A relaxation stops, often at its first step in the second functional, once it is predicted to gain under 4 meV more in the first or 8 meV in the second, and that gain is counted. One that runs out of steps may have up to 50 meV left. The size correction (after Kumagai and Oba) uses a static permittivity of 24 to 32 by axis. Of three sites it is on the one that is lowest at a charge of +2, by 0.11 and 0.38 eV in PBEsol. Its other charges were started only there, and on another site its levels may differ. Of the 48 sites that O has, only three were calculated.", "Aligned by the mean electrostatic potential, HSE06's valence-band top lies 0.66 eV below r²SCAN's, and its conduction-band bottom 0.42 eV above r²SCAN's, whose gap is 3.45 eV with the supercell's settings. Unless it is said below, a deep level stays put while those edges move, so its depth changes by that edge's shift.", "At a charge of +2, its nearest Nb (at first 1.98 Å away) moves about 0.25 Å outwards, and its 2 nearest Sc (at first 2.08 to 2.11 Å away) move about 0.2 Å outwards. At a charge of +1, with one unpaired electron and 67% of the atoms' spin on one Nb, its nearest Nb (at first 1.98 Å away) moves about 0.1 Å outwards, and its 2 nearest Sc (at first 2.08 to 2.11 Å away) move about 0.1 Å outwards. At a charge of 0, its nearest Nb (at first 1.98 Å away) moves by under 0.05 Å on average, and its 2 nearest Sc (at first 2.08 to 2.11 Å away) move by under 0.05 Å on average.", "These energies put the crystal 12 meV per atom above its competing phases of other formulas, which is within the functional's error, so it is taken as level with them, which narrows the chemical potentials' range or fixes them.", "Where a closed shell's last filled and first empty orbitals lay close in energy and were at least partly localised, our DFT code relaxed it in r²SCAN both without spin and as a triplet. For the charge of 0, where they lay 0.35 eV apart, the triplet puts an electron into the conduction band, and so isn't counted as a state of the defect; its total energy is 0.17 eV lower than the closed shell's. With the true, wider gap the defect might hold such a triplet, so the spin at 0 is unsure in r²SCAN. No state with opposed spins and no net moment was sought.", "At a charge of +1 the defect can capture a hole from the valence-band top, which frees 3.51 eV. The energy that the atoms then give to phonons is too sensitive to the small forces that were left on the initial structure, so it isn't given, and nor is what follows from it. Any error in HSE06's gap passes into these energies. The hole is taken from its band's edge, though by this method it first traps itself in this crystal, by 0.74 eV, which would lower the zero-phonon line by as much.", "No run was made at a negative charge, since the search stops where PBEsol shows no level of the defect's own for more electrons, so such a state isn't ruled out.", "O₂ is taken as no richer than at 1000 K and 1 bar, and all else is at 0 K. With the Fermi level less than 2.72 eV above the valence-band top its energy is below zero, so it would form until it had pushed the Fermi level back.", "Another form of this crystal is 4 meV per atom lower, so this one may be unstable to a distortion that this supercell can't hold."]}, "run_times": {"this_property": ["Our DFT code, r²SCAN single point (76 atoms, 16 k-points): 23 s on 16 vCPUs (AMD EPYC).", "Our DFT code, HSE06 single point with band energies (76 atoms, 9 k-points, bands at 4 k-points): 12 min on 32 vCPUs (AMD EPYC).", "Our DFT code, r²SCAN single point with band energies (76 atoms, 30 k-points, bands at 4 k-points): 50 s on 16 vCPUs (AMD EPYC).", "Our DFT code, r²SCAN DFPT Γ-point phonons, permittivity and Born charges with their ground state (76 atoms, 16 k-points, further k-points of its own for the field's response): 90 min on 16 vCPUs (AMD EPYC).", "pydefect, finite-size charge corrections, 10 runs: 3 to 8 s each on 4 vCPUs, summing to 41 s.", "Our DFT code, r²SCAN relaxation of a supercell's atoms, to compare its spins (227 atoms, 1 k-point, 6 steps): 17 min on 4 vCPUs (Intel Xeon).", "Our DFT code, r²SCAN relaxation of a supercell's atoms, to compare its spins (227 atoms, 1 k-point, spin-polarised, 15 steps): 40 min on 16 vCPUs (Intel Xeon).", "Its runs, timed or not, include those on the perfect crystal, and any on an element, but not those behind its hull of competing phases."]}}